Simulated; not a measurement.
{"formula": "Na3La5Cl18", "space_group": "P-6", "property": "relaxed structure and formation energy", "method": {"name": "r²SCAN+rVV10", "program": "dft"}, "notes": ["A learned potential took the relaxation's first steps, and DFT finished it. No distortion of lower symmetry was looked for, except any that an order of spins or orbitals brings, so the crystal may be unstable against one.", "The hull is built from a list of measured and predicted phases of these elements, in the same method. Most of those were relaxed by a learned potential and then loosely by DFT, which in a few left the potential's cell as it was.", "A label such as Na1 counts that element's sites, in the structure's order.", "The formation energy is relative to bcc Na, double hcp La and Cl₂ molecules.", "Our list of phases has no other structure of this formula, so none was compared.", "The gap of a halide in r²SCAN+rVV10 is typically 25 to 35% too narrow, by our tests."], "values": {"formation_energy_eV_per_atom": -2.695, "energy_above_hull_meV_per_atom": 9, "cohesive_energy_eV_per_atom": 4.55, "band_gap_eV": 4.35, "gap_is_direct": false, "least_direct_gap_eV": 4.39, "density_g_per_cm3": 3.63, "volume_Å3_per_atom": 24.64, "magnetic_order": "none", "dimensions_of_bonding": 3, "is_polar": false, "nearest_neighbours_Å": {"Na–Cl": 2.71, "La–Cl": 2.9}, "neighbours": {"Na1": "9 Cl (6 at 2.97 and 3 at 3.08 Å) [NaCl₉ tricapped trigonal prism]", "Na2": "9 Cl (3 at 2.71, 3 at 3.20 and 3 at 3.57 Å)", "La1, La2 and La3": "9 Cl at 2.90 to 2.99 Å [LaCl₉ tricapped trigonal prism]", "Cl1": "2 La at 2.94 Å and 3 Na (1 at 3.08 and 2 at 3.20 Å)", "Cl2": "3 La (2 at 2.95 and 1 at 2.97 Å)", "Cl3": "2 Na at 2.71 and 2.97 Å and 2 La at 2.90 and 2.94 Å", "Cl4": "3 La (1 at 2.95, 1 at 2.98 and 1 at 2.99 Å) and 1 Na at 3.57 Å"}, "shortest_distances_of_other_pairs_Å": {"Na–Na": 3.87}, "lowest_mixture_of_other_formulas": [{"formula": "LaCl3", "space_group": "P6_3/m", "share_of_atoms": 0.769, "formation_energy_eV_per_atom": -2.871, "structure_is_from": "the Materials Project"}, {"formula": "NaCl", "space_group": "Fm-3m", "share_of_atoms": 0.231, "formation_energy_eV_per_atom": -2.147, "structure_is_from": "the Materials Project"}], "energy_above_that_mixture_meV_per_atom": 9}, "structure": {"cell": {"a": 7.546, "c": 12.989}, "sites": [["Na", "1a", 0, 0, 0], ["Na", "2h", "1/3", "2/3", 0.1489], ["La", "1f", "2/3", "1/3", 0.5], ["La", "2g", 0, 0, 0.3325], ["La", "2i", "2/3", "1/3", 0.1638], ["Cl", "3j", 0.4272, 0.0413, 0], ["Cl", "3k", 0.0288, 0.7516, 0.5], ["Cl", "6l", 0.0235, 0.7486, 0.1698], ["Cl", "6l", 0.4199, 0.0513, 0.3338]], "relaxed_in": "r²SCAN+rVV10", "before_relaxation": {"source": "a calculated one from the Materials Project", "space_group": "P-6", "cell": {"a": 7.588, "c": 13.075}, "sites": [["Na", "1a", 0, 0, 0], ["Na", "2h", "1/3", "2/3", 0.1433], ["La", "1f", "2/3", "1/3", 0.5], ["La", "2g", 0, 0, 0.333], ["La", "2i", "2/3", "1/3", 0.1646], ["Cl", "3j", 0.4292, 0.0428, 0], ["Cl", "3k", 0.0274, 0.7522, 0.5], ["Cl", "6l", 0.0228, 0.7476, 0.1709], ["Cl", "6l", 0.4201, 0.0543, 0.3342]]}}, "notes_on_the_results": {"notes": ["Through its 9 Cl, Na1 shares faces with 2 La, and edges with 6 Na and 6 La. Through its 9 Cl, Na2 shares faces with 1 Na and 3 La, edges with 3 Na and 3 La, and corners with 6 La. Through its 9 Cl, La1 shares faces with 2 La, edges with 6 La, and corners with 6 Na. Through its 9 Cl, La2 shares faces with 1 Na and 1 La, and edges with 3 Na and 6 La. Through its 9 Cl, La3 shares faces with 3 Na and 2 La, edges with 3 Na and 3 La, and corners with 3 Na.", "No moments survive from a start with parallel spins.", "The band gap is indirect, from M to Γ. The least direct gap lies at Γ."], "on_the_method": {"known_error": "On compounds with a large volume per atom in our tests, it missed measured formation enthalpies by 0.06 eV per atom and volumes by 1.7% on average. Its competing phases and elements may have used any of our builds. Put on one zero, their energies agreed within 0.13 meV per atom in nine of ten, but about one magnetic run in fifty ended in another state."}}, "run_times": {"relaxation_and_ground_state": ["The learned potential PET-MAD, first guess at the structure, which DFT may not use (26 atoms): 10 s on 4 vCPUs (AMD EPYC).", "r²SCAN+rVV10 single point, 2 runs (26 atoms): 13 s (75 k-points) and 14 s (18 k-points, spin-polarised) on 16 vCPUs (Intel Xeon).", "r²SCAN+rVV10 relaxation (26 atoms, 18 k-points, 7 steps): 30 s on 16 vCPUs (Intel Xeon).", "r²SCAN+rVV10 single point with band energies, 2 runs (26 atoms, 18 k-points): 16 s (bands at 15 k-points) and 25 s (bands at 25 k-points) on 16 vCPUs (Intel Xeon).", "Together these used 27 vCPU-minutes."]}}